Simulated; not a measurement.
{"formula": "Pr2Zn17", "space_group": "P6_3/mmc", "property": "Bader charges", "method": {"name": "r²SCAN, with Bader's analysis of the density", "program": "our DFT code", "known_error": "In our tests on ten compounds of lanthanides with 4f in the core, our DFT code's charge on the lanthanide was 0.03 to 0.08 e higher than VASP's, and no other element's differed by more."}, "notes": ["Sites are numbered by element in the order of the structure's list, and are given only where an element's atoms differ by 0.05 e or more.", "A Bader charge is not an oxidation state: in a salt it's usually smaller, and in an alloy it also counts how the atoms share the space.", "Our own script averages the atoms' charges, and gives any maximum of the density on a bond between two like atoms of a non-metal or metalloid to those atoms.", "Electrons between the atoms, as in an electride, count as an atom's unless the density has a maximum there.", "The remaining notes are on the crystal's structure and ground state.", "Pr is calculated as trivalent, with its 4f electrons held in the core, so their moment and levels are left out. Its PAW file is pslibrary's, regenerated with an added f projector that was set by agreement with VASP."], "structure": {"cell": {"a": 8.967, "c": 8.731}, "sites": [["Pr", "2b", 0, 0, 0.25], ["Pr", "2c", "1/3", "2/3", 0.25], ["Zn", "4f", "1/3", "2/3", 0.604], ["Zn", "6g", 0.5, 0, 0], ["Zn", "12j", 0.3742, 0.0441, 0.25], ["Zn", "12k", 0.1628, 0.3256, 0.0176]], "relaxed_in": "r²SCAN", "starting_structure": "a calculated one from the Materials Project"}, "values": {"mean_charges_e": {"Pr": 1.4, "Zn": -0.17}, "charges_of_unlike_sites_e": {"Zn1": -0.1, "Zn2": -0.15, "Zn3": -0.17, "Zn4": -0.19}, "mean_basin_volumes_Å3": {"Pr": 21.0, "Zn": 15.4}}, "ground_state": {"method": "r²SCAN", "program": "our DFT code", "energy_above_hull_meV_per_atom": 0, "magnetic_order_without_4f_moments": "none"}, "run_times": {"this_property": ["Our DFT code, r²SCAN single point with Bader charges (38 atoms, 6×6×6 k-mesh): 48 s on 16 vCPUs (AMD EPYC)."]}}